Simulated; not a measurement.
{"formula": "Sr4RhBi", "space_group": "C2/c", "property": "magnetic ground state among collinear orders", "method": {"name": "r²SCAN", "program": "dft", "known_error": "On metals with no moment on V to Ni or in an f shell in our tests, it told rightly whether a magnet has a net moment or is an antiferromagnet in 4 of 7, gave moments to 7 of 18 that have no magnetic order, and made weak magnets' moments several times too large. Its competing phases and elements may have used any of our builds. Put on one zero, their energies agreed within 0.13 meV per atom in nine of ten, but about one magnetic run in fifty ended in another state."}, "notes": ["The moments are spins alone, and a site's is that within a sphere whose radius is about 0.4 of its atom's shortest bond.", "The values with spin–orbit coupling rest on a further run, with no atom moved and the spins started along c. All the others leave it out.", "r²SCAN can give a metal moments that are too large, or that the real one lacks, and can choose the wrong order."], "caution": "Some of these results are doubtful; see the notes after them.", "structure": {"cell": {"a": 10.038, "b": 14.82, "c": 6.963, "beta": 120.41}, "sites": [["Sr", "8f", 0.1149, 0.17, 0.0822], ["Sr", "8f", 0.2223, 0.4408, 0.304], ["Rh", "4e", 0, 0.0003, 0.25], ["Bi", "4e", 0, 0.6332, 0.25]], "relaxed_in": "r²SCAN", "starting_structure": "a calculated one from the Alexandria database"}, "values": {"magnetic_order": "ferromagnetic", "kind_of_order_is_decided_in_this_method": false, "net_moment_μB_per_formula_unit": 0.2, "magnetisation_T": 0.01, "site_moments_μB": {"Rh": 0.08}, "spin_polarisation_at_fermi_level_percent": -9, "with_spin_orbit": {"net_spin_moment_μB_per_formula_unit": 0.19}, "without_it_on_the_same_k_points": {"net_spin_moment_μB_per_formula_unit": 0.18}, "list_of_orders": [{"order": "parallel spins", "energy_meV_per_magnetic_atom": 0}, {"order": "no moments", "energy_meV_per_magnetic_atom": 28}]}, "ground_state": {"method": "r²SCAN", "program": "dft", "energy_above_hull_meV_per_atom": 53}, "notes_on_the_results": {"notes": ["A rougher run with slight opposed spins ended close enough in energy to parallel spins that those may not be the lowest, so the kind of order isn't decided.", "By their coarse meshes of k-points, the list's energies can be several meV off.", "The polarisation is averaged over about 0.1 eV, and is negative since it favours the minority spin.", "This is the lowest state found from seven collinear starts. The list's distances and energies, per Rh, are from rougher runs with fewer k-points, on the structure relaxed from parallel spins. With the two compared states relaxed and with the full k-points, the best other state lies 26 meV per Rh higher. One rougher run, whose opposed spins are slight within the atomic spheres, ended 6.7 meV per Rh above parallel spins, and isn't counted among the other states. So parallel spins may lead by less or not at all."]}}